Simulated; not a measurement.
{"formula": "NaGdO2", "space_group": "I4_1/amd", "property": "shifts of the vibrations at Γ with pressure", "method": {"name": "harmonic modes at Γ, from force constants by displacements in r²SCAN, in cells with 2% less and more volume, with the shape and atoms relaxed, in the same magnetic order", "program": "The DFT code, with our own scripts for the modes and their slopes", "known_error": "We haven't tested a magnet's slopes against measurement, but in 14 insulators without moments, half of 62 measured slopes, all under 10 cm⁻¹ per GPa, were met within 0.4."}, "notes": ["A Grüneisen parameter is −d ln ν/d ln V, and a slope is that times the frequency over the bulk modulus, both at zero pressure and 0 K.", "In our tests, two codes' Grüneisen parameters differed by up to 0.15 for lines above 170 cm⁻¹, and mostly by up to 0.4 for those from 90 to 150, and none under 90 was compared. For a line near 90 cm⁻¹ that pressure softens fast, they were −5.9 and −4.4.", "Polar modes are taken at their transverse frequencies.", "The remaining notes are on the crystal's structure and ground state.", "The gap in r²SCAN is typically 20 to 30% too narrow, by our tests.", "r²SCAN can choose the wrong magnetic order, or give one to a crystal that really has none."], "structure": {"origin_choice": 2, "cell": {"a": 4.652, "c": 10.472}, "sites": [["Na", "4a", 0, 0.75, 0.125], ["Gd", "4b", 0, 0.25, 0.375], ["O", "8e", 0, 0.25, 0.153]], "relaxed_in": "r²SCAN", "starting_structure": "a measured one from the Crystallography Open Database"}, "values": {"highest_mode_slope_cm-1_per_GPa": 2.5, "highest_mode_gruneisen_parameter": 0.55, "least_gruneisen_parameter_of_modes_from_50_cm-1": null, "modes": [{"frequency_cm-1": 76, "symmetry": "A2u", "allowed_in": "infrared", "gruneisen_parameter": null, "slope_cm-1_per_GPa": null, "kinetic_energy_and_motion": "Na 87%"}, {"frequency_cm-1": 102, "symmetry": "B1g", "allowed_in": "Raman", "gruneisen_parameter": 2.2, "slope_cm-1_per_GPa": 2.5, "kinetic_energy_and_motion": "Na 85%"}, {"frequency_cm-1": 115, "symmetry": "Eg", "allowed_in": "Raman", "gruneisen_parameter": 1.2, "slope_cm-1_per_GPa": 1.5, "kinetic_energy_and_motion": "Gd 91%"}, {"frequency_cm-1": 195, "symmetry": "B1g", "allowed_in": "Raman", "gruneisen_parameter": 1.64, "slope_cm-1_per_GPa": 3.6, "kinetic_energy_and_motion": "Gd 90%"}, {"frequency_cm-1": 219, "symmetry": "Eg", "allowed_in": "Raman", "gruneisen_parameter": 0.86, "slope_cm-1_per_GPa": 2.1, "kinetic_energy_and_motion": "Na 54%, O 37%"}, {"frequency_cm-1": 221, "symmetry": "Eu", "allowed_in": "infrared", "gruneisen_parameter": 0.53, "slope_cm-1_per_GPa": 1.3, "kinetic_energy_and_motion": "Na 45%, O 30%, Gd 25%"}, {"frequency_cm-1": 272, "symmetry": "A2u", "allowed_in": "infrared", "gruneisen_parameter": 1.26, "slope_cm-1_per_GPa": 3.8, "kinetic_energy_and_motion": "O 78%, Gd 20%; stretches Gd–O"}, {"frequency_cm-1": 297, "symmetry": "Eu", "allowed_in": "infrared", "gruneisen_parameter": 1.77, "slope_cm-1_per_GPa": 5.9, "kinetic_energy_and_motion": "O 62%, Na 37%; stretches Gd–O and Na–O"}, {"frequency_cm-1": 319, "symmetry": "Eg", "allowed_in": "Raman", "gruneisen_parameter": 1.33, "slope_cm-1_per_GPa": 4.8, "kinetic_energy_and_motion": "O 59%, Na 41%; stretches Na–O"}, {"frequency_cm-1": 358, "symmetry": "Eu", "allowed_in": "infrared", "gruneisen_parameter": 1.14, "slope_cm-1_per_GPa": 4.6, "kinetic_energy_and_motion": "O 92%; stretches Na–O"}, {"frequency_cm-1": 379, "symmetry": "A1g", "allowed_in": "Raman", "gruneisen_parameter": 0.88, "slope_cm-1_per_GPa": 3.7, "kinetic_energy_and_motion": "O 100%; stretches Gd–O"}, {"frequency_cm-1": 382, "symmetry": "Eg", "allowed_in": "Raman", "gruneisen_parameter": 0.72, "slope_cm-1_per_GPa": 3.1, "kinetic_energy_and_motion": "O 100%; stretches Gd–O"}, {"frequency_cm-1": 388, "symmetry": "B1g", "allowed_in": "Raman", "gruneisen_parameter": 0.5, "slope_cm-1_per_GPa": 2.2, "kinetic_energy_and_motion": "O 93%; stretches Gd–O"}, {"frequency_cm-1": 406, "symmetry": "B2u", "allowed_in": "neither Raman nor infrared", "gruneisen_parameter": 0.55, "slope_cm-1_per_GPa": 2.5, "kinetic_energy_and_motion": "O 100%; stretches Gd–O"}], "bulk_modulus_GPa": 89, "percent_change_of_axes_for_1_percent_of_volume": {"a": 0.13, "c": 0.73}}, "ground_state": {"method": "r²SCAN", "program": "dft", "energy_above_hull_meV_per_atom": 0, "magnetic_order": "antiferromagnetic"}, "notes_on_the_results": {"notes": ["The line at 76 cm⁻¹ moves too unevenly on the two sides to have a single slope. Squeezing and stretching give Grüneisen parameters of 4.01 and 1.76. Any other figure for such a line is the mean of the two sides', and counts as no value.", "A separate calculation of its harmonic spectrum, by frozen waves, found no imaginary mode at its own wavevectors."]}, "run_times": {"this_property": ["r²SCAN relaxation in a fixed cell, 5 runs (8 atoms, 400 k-points, spin-polarised): from 11 s (1 step) to 18 s (3 steps) on 16 vCPUs (AMD EPYC), summing to 75 s.", "r²SCAN finite-difference Γ-point phonons with their ground state, 3 runs (8 atoms, 75 k-points, spin-polarised): 27 s to 2.0 min each on 16 vCPUs, summing to 3.9 min.", "Together these used 82 vCPU-minutes."]}}